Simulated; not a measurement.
{"formula": "CoPSe", "space_group": "Pbca", "property": "orbital make-up of the electronic states", "method": {"name": "r²SCAN, with Löwdin's projections of the states", "program": "our DFT code", "known_error": "In our tests on 61 crystals, our DFT code and VASP agreed within 0.05 eV on a centre and 1 point on a share nine times in ten, but another choice of orbitals often changes a share by 10 to 60% of itself, and typically moves a centre by 0.1 eV, or by 0.3 for an early metal's d and 0.7 for a metal's p."}, "notes": ["Our DFT code projects the states on free atoms' orbitals, made orthogonal by Löwdin's method, and our own script averages over energy, so counts and shares are approximate.", "A shell's centre is the mean energy of the middle 80% of its filled states, over all its element's atoms, and its marks are the means around their 10% and 90% points. Its count includes its share of the bonds, so a formally empty shell has one too.", "Energies are from the valence-band top, and states are counted down to −12 eV, or −17 for P 3p and Se 4p. A shell may have gaps between its marks, so its centre is a mean and needn't be a level. Weight in a distant band can pull a mark far out, and the centre too.", "The shares of the highest filled and the lowest empty state are means over any states that are degenerate with them. Those within 0.3 eV can differ, since a flatter band nearby can outweigh that state.", "The rest of the states lies in shells that aren't named, such as most elements' outer s, or in no orbital, as between the atoms. Most metals' empty p shells aren't projected on, so their neighbours' counts and shares take in part of that weight.", "These states are calculated without spin–orbit coupling, which would split Se 4p."], "values": {"filled_shells": {"Co 3d": {"electrons_per_atom": 7.9, "centre_eV": -1.82, "lower_mark_eV": -4.1, "upper_mark_eV": -0.8}, "P 3p": {"electrons_per_atom": 3.4, "centre_eV": -3.86, "lower_mark_eV": -8.3, "upper_mark_eV": -1.2}, "Se 4p": {"electrons_per_atom": 4.3, "centre_eV": -4.05, "lower_mark_eV": -7.6, "upper_mark_eV": -1.1}}, "shares_within_0.3_eV_of_the_valence_band_top_percent": {"Co 3d": 34, "Se 4p": 32, "P 3p": 25, "the rest": 8}, "shares_within_0.3_eV_of_the_conduction_band_bottom_percent": {"Co 3d": 62, "Se 4p": 13, "P 3p": 11, "the rest": 15}, "shares_of_the_highest_filled_state_percent": {"Se 4p": 40, "P 3p": 28, "Co 3d": 24, "the rest": 8}, "shares_of_the_lowest_empty_state_percent": {"Co 3d": 69, "Se 4p": 14, "P 3p": 2, "the rest": 15}}, "structure": {"cell": {"a": 5.577, "b": 5.659, "c": 11.191}, "sites": [["Co", "8c", 0.0135, 0.1787, 0.1198], ["P", "8c", 0.1264, 0.6807, 0.5648], ["Se", "8c", 0.1184, 0.0703, 0.3237]], "relaxed_in": "r²SCAN", "starting_structure": "a calculated one from the Materials Project"}, "ground_state": {"method": "r²SCAN", "program": "our DFT code", "energy_above_hull_meV_per_atom": 0, "magnetic_order": "none"}, "notes_on_the_results": {"notes": ["The remaining notes are on the crystal's structure and ground state.", "At its size, the gap in r²SCAN is typically 20 to 40% too narrow, by our tests, and can be under half the real one."]}, "run_times": {"this_property": ["Our DFT code, r²SCAN single point with density of states (24 atoms, 90 k-points, 500-point k-mesh for the density of states): 40 s on 16 vCPUs (AMD EPYC)."]}}